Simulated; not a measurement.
{"formula": "Ti4SiPN2", "space_group": "P-6m2", "property": "plasma frequency and Fermi velocity", "method": {"name": "r²SCAN", "program": "The DFT code and BoltzTraP2 26.3.1", "known_error": "In our tests on 28 metals, its plasma frequencies missed the measured ones by 13% in the median and were mostly too high, most of all in the magnets Fe and FeSn, at 1.7 and 2.6 times the measured."}, "notes": ["BoltzTraP2 interpolated the bands from 192 irreducible k-points. The sums over the Fermi surface are at 300 K, without spin–orbit coupling. The plasma frequency is Drude's, unscreened. All electrons are taken to have one mean free path λ, which isn't calculated. Correlations that make electrons heavier are left out."], "values": {"plasma_frequency_eV": 3.9, "rms_fermi_velocity_1e5_m_per_s": 4.62, "resistivity_times_mean_free_path_1e-16_ohm_m2": 15.6, "lowest_plasma_frequency_eV": 2.92, "highest_plasma_frequency_eV": 4.3, "resistivity_times_mean_free_path_along_best_axis_1e-16_ohm_m2": 13.1, "resistivity_times_mean_free_path_along_worst_axis_1e-16_ohm_m2": 25.6}, "structure": {"cell": {"a": 3.07, "c": 11.997}, "sites": [["Ti", "2g", 0, 0, 0.3558], ["Ti", "2h", "1/3", "2/3", 0.1651], ["Si", "1a", 0, 0, 0], ["P", "1d", "1/3", "2/3", 0.5], ["N", "2i", "2/3", "1/3", 0.2592]], "relaxed_in": "r²SCAN", "starting_structure": "a calculated one from the Open Quantum Materials Database"}, "ground_state": {"method": "r²SCAN", "program": "dft", "energy_above_hull_meV_per_atom": 81, "magnetic_order": "none"}, "notes_on_the_results": {"notes": ["The plasma frequency is 4.30 eV in the ab plane and 2.92 along c, with a root mean square of 3.90. On their own k-mesh, these sums have 0.33 states per eV and atom at the Fermi level.", "The resistivity times λ is 13.1 × 10⁻¹⁶ Ω m² in the ab plane and 25.6 along c, with a harmonic mean of 15.6."]}, "run_times": {"this_property": ["r²SCAN single point with band energies, 2 runs (8 atoms, 676 k-points): 10 s (bands at 81 k-points) and 18 s (bands at 192 k-points) on 4 vCPUs (AMD EPYC).", "r²SCAN single point with band energies (8 atoms, 676 k-points, bands at 320 k-points): 11 s on 16 vCPUs (AMD EPYC).", "BoltzTraP2, band interpolation and Boltzmann transport, 2 runs (8 atoms, 8 bands): 5 s (192 irreducible k-points) and 6 s (81 irreducible k-points) on 4 vCPUs (AMD EPYC).", "Together these used 5.5 vCPU-minutes."]}}